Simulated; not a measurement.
{"formula": "Ca3Ni2Cu2As4", "space_group": "P-3m1", "property": "relaxed structure and formation energy", "method": {"name": "r²SCAN", "program": "dft", "known_error": "On compounds other than oxides and halides in our tests, it missed measured formation enthalpies by 0.06 eV per atom and volumes by 1.6% on average. Its competing phases and elements may have used any of our builds. Put on one zero, their energies agreed within 0.13 meV per atom in nine of ten, but about one magnetic run in fifty ended in another state."}, "notes": ["A learned potential took the relaxation's first steps, and DFT finished it. No distortion of lower symmetry was looked for, except any that an order of spins or orbitals brings, so the crystal may be unstable against one.", "The hull is built from a list of measured and predicted phases of these elements, in the same method. Most of those were relaxed by a learned potential and then loosely by DFT, which in a few left the potential's cell as it was.", "In our tests the cohesive energies of 22 transition metals missed by 0.4 eV per atom on average, and a compound carries its elements' errors in proportion.", "The states at the Fermi level are averaged over about 0.1 eV.", "A label such as Ca1 counts that element's sites, in the structure's order.", "Our list of phases has no other structure of this formula, so none was compared."], "values": {"formation_energy_eV_per_atom": -0.809, "energy_above_hull_meV_per_atom": 37, "cohesive_energy_eV_per_atom": 3.97, "band_gap_eV": 0.0, "states_at_fermi_level_per_eV_per_atom": 0.36, "unenhanced_sommerfeld_coefficient_mJ_per_K2_per_mol_of_atoms": 0.84, "density_g_per_cm3": 5.28, "volume_Å3_per_atom": 19.0, "magnetic_order": "none", "dimensions_of_bonding": 3, "is_polar": false, "nearest_neighbours_Å": {"Ni–As": 2.27, "Cu–As": 2.33, "Ca–As": 2.97}, "neighbours": {"Ca1": "6 As at 3.09 Å [CaAs₆ octahedron, angles 82 to 98°]", "Ca2": "6 As (3 at 2.97 and 3 at 3.13 Å) and 3 Cu at 3.08 Å [CaAs₆ octahedron, angles 80 to 97°]", "Ni": "4 As (1 at 2.27 and 3 at 2.41 Å) and 3 Ni at 2.87 Å [NiAs₄ tetrahedron, angles 104 to 114°]", "Cu": "3 As at 2.33 Å [CuAs₃ trigonal plane]", "As1": "3 Cu at 2.33 Å and 6 Ca (3 at 3.09 and 3 at 3.13 Å)", "As2": "4 Ni (1 at 2.27 and 3 at 2.41 Å) and 3 Ca at 2.97 Å"}, "shortest_distances_of_other_pairs_Å": {"Ca–Ni": 3.37}, "lowest_mixture_of_other_formulas": [{"formula": "CaCuAs", "space_group": "P6_3/mmc", "share_of_atoms": 0.545, "formation_energy_eV_per_atom": -0.946, "structure_is_from": "the Materials Project"}, {"formula": "CaNi2As2", "space_group": "I4/mmm", "share_of_atoms": 0.455, "formation_energy_eV_per_atom": -0.726, "structure_is_from": "the Materials Project"}], "energy_above_that_mixture_meV_per_atom": 37}, "structure": {"cell": {"a": 4.04, "c": 14.784}, "sites": [["Ca", "1a", 0, 0, 0], ["Ca", "2c", 0, 0, 0.2784], ["Ni", "2d", "1/3", "2/3", 0.4434], ["Cu", "2d", "1/3", "2/3", 0.8578], ["As", "2d", "1/3", "2/3", 0.1371], ["As", "2d", "1/3", "2/3", 0.597]], "relaxed_in": "r²SCAN", "before_relaxation": {"source": "a calculated one from the Alexandria database", "space_group": "P-3m1", "cell": {"a": 4.078, "c": 14.858}, "sites": [["Ca", "1a", 0, 0, 0], ["Ca", "2c", 0, 0, 0.2791], ["Ni", "2d", "1/3", "2/3", 0.4428], ["Cu", "2d", "1/3", "2/3", 0.8568], ["As", "2d", "1/3", "2/3", 0.1369], ["As", "2d", "1/3", "2/3", 0.5974]]}}, "notes_on_the_results": {"notes": ["Through its 6 As, Ca1 shares faces with 2 Ca, edges with 6 Ca and 6 Cu, and corners with 12 Ca (Ca–As–Ca 136°) and 6 Cu. Through its 6 As, Ca2 shares a face with 1 Ca, edges with 6 Ca, 3 Ni and 3 Cu, and corners with 6 Ca (Ca–As–Ca 136°), 6 Ni and 3 Cu. Through its 4 As, Ni shares edges with 3 Ca and 3 Ni, and corners with 6 Ca and 6 Ni (Ni–As–Ni 114°). Through its 3 As, Cu shares edges with 6 Ca, and corners with 6 Ca and 6 Cu (Cu–As–Cu 120°).", "The formation energy is relative to fcc Ca, ferromagnetic fcc Ni, fcc Cu and black As (not its usual form).", "No lower state came from starting with parallel or opposed spins."]}, "run_times": {"relaxation_and_ground_state": ["The learned potential PET-OMat, first guess at the structure, which DFT may not use (11 atoms): 13 s on 4 vCPUs (AMD EPYC).", "r²SCAN single point, 9 runs (11 atoms): from 11 s (225 k-points, light settings) to 27 s (225 k-points, spin-polarised, light settings) on 4 vCPUs (AMD EPYC), summing to 2.6 min.", "r²SCAN single point, 3 runs (22 atoms, spin-polarised, light settings): from 19 s to 39 s (both of those: 144 k-points) on 16 vCPUs (AMD EPYC), summing to 88 s.", "r²SCAN relaxation, 2 runs (11 atoms): 12 s (225 k-points, 5 steps) and 13 s (576 k-points, 3 steps) on 16 vCPUs (AMD EPYC).", "r²SCAN single point with band energies (11 atoms, 300 k-points, bands at 155 k-points): 12 s on 16 vCPUs (AMD EPYC).", "Together these used 45 vCPU-minutes."]}}